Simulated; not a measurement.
{"formula": "PoO(SeO3)", "space_group": "Ima2", "property": "relaxed structure and formation energy", "method": {"name": "r²SCAN", "program": "our DFT code", "known_error": "On oxides and halides in our tests, it missed measured formation enthalpies by 0.07 eV per atom and volumes by 1% on average."}, "notes": ["A learned potential took the relaxation's first steps, and DFT finished it. No distortion of lower symmetry was looked for, except any that an order of spins or orbitals brings, so the crystal may be unstable against one.", "The values with spin–orbit coupling rest on a further run, with no atom moved. All the others leave it out. In our tests on six compounds, our DFT code and VASP differed by 0.01 eV per atom on average in the coupling's effect on the formation energy.", "The hull is built from a list of measured and predicted phases of these elements, in the same method. Most of those were relaxed by a learned potential and then loosely by DFT, which in a few left the potential's cell as it was.", "Without spin–orbit coupling, which lowers free atoms of Tl, Pb, Bi and Po, the cohesive energy is too high.", "The density takes Po's mass number as 209.", "A label such as O1 counts that element's sites, in the structure's order.", "Rough estimates, from structures that learned potentials relaxed, put some other structures of this formula higher, and DFT didn't calculate them.", "Nearly all the compounds of Po from which the hull is built are copies of like elements' compounds, so a missing competing phase is likelier than usual.", "Polonium has no stable isotope, so this crystal is radioactive.", "Without spin–orbit coupling, the gap in r²SCAN of a compound of Pb, Bi or Po can be far wider than the real one, as it is in PbTe and Bi₂Te₃.", "With spin–orbit coupling a gap in r²SCAN is usually too narrow, so it needn't be nearer the real one than the gap without."], "structure": {"cell": {"a": 6.96, "b": 12.846, "c": 4.199}, "sites": [["Po", "4b", 0.25, 0.1346, 0], ["Se", "4b", 0.25, 0.6293, 0.2281], ["O", "4b", 0.25, 0.1985, 0.5466], ["O", "4b", 0.25, 0.5022, 0.1263], ["O", "8c", 0.0682, 0.6347, 0.5061]], "relaxed_in": "r²SCAN", "before_relaxation": {"source": "a guess, made by putting other elements into another crystal's structure, with its cell estimated from like compounds, by learned potentials and a fit to DFT's volumes", "space_group": "Ima2", "cell": {"a": 6.958, "b": 12.844, "c": 4.177}, "sites": [["Po", "4b", 0.25, 0.133, 0], ["Se", "4b", 0.25, 0.6295, 0.2217], ["O", "4b", 0.25, 0.199, 0.5445], ["O", "4b", 0.25, 0.5019, 0.1223], ["O", "8c", 0.0704, 0.6358, 0.5064]]}}, "values": {"formation_energy_eV_per_atom": -0.962, "energy_above_hull_meV_per_atom": 0, "cohesive_energy_eV_per_atom": 3.64, "band_gap_eV": 3.51, "gap_is_direct": false, "least_direct_gap_eV": 3.63, "density_g_per_cm3": 6.23, "volume_Å3_per_atom": 15.64, "magnetic_order": "none", "formation_energy_with_spin_orbit_eV_per_atom": -0.847, "band_gap_with_spin_orbit_eV": 2.59, "least_direct_gap_with_spin_orbit_eV": 2.73, "dimensions_of_bonding": 3, "is_polar": true, "nearest_neighbours_Å": {"Se–O": 1.69, "Po–O": 2.07}, "neighbours": {"Po": "6 O at 2.07 to 2.44 Å", "Se": "3 O (1 at 1.69 and 2 at 1.72 Å) [SeO₃ trigonal pyramid]", "O1": "3 Po (1 at 2.07, 1 at 2.15 and 1 at 2.44 Å, the nearest two 119° apart)", "O2": "1 Se at 1.69 Å and 1 Po at 2.36 Å (Se–O–Po 124°)", "O3": "1 Se at 1.72 Å and 1 Po at 2.21 Å (Se–O–Po 137°)"}, "shortest_distances_of_other_pairs_Å": {"Po–Po": 3.63}, "lowest_mixture_of_other_formulas": [{"formula": "Po(SeO3)2", "space_group": "P2_1/c", "share_of_atoms": 0.6, "formation_energy_eV_per_atom": -0.892, "structure_is_by_analogy": true}, {"formula": "Po3O5(SeO3)", "space_group": "P-1", "share_of_atoms": 0.4, "formation_energy_eV_per_atom": -1.023, "structure_is_by_analogy": true}], "energy_above_that_mixture_meV_per_atom": -18}, "notes_on_the_results": {"notes": ["Through its 6 O, Po shares edges with 2 Po, and corners with 2 Po (Po–O–Po 137°) and 3 Se. Through its 3 O, Se shares corners with 3 Po.", "The formation energy is relative to simple cubic Po, trigonal Se and O₂ molecules.", "The relaxed crystal is itself among the listed phases, one built by analogy with a form of TeSeO₄.", "No moments survive from a start with parallel spins.", "The band gap is indirect, from a point near k = (0.37, 0.5, 0.5) to a point near k = (0.5, 0.5, 0.35). At their nearest, the two edges' k-points lie 0.25 Å⁻¹ apart. The least direct gap lies at a point near k = (0.47, 0.56, 0.37). Here k is in the reciprocal axes of the conventional cell."]}, "run_times": {"relaxation_and_ground_state": ["The learned potential PET-MAD, first guess at the structure, which DFT may not use (12 atoms): 11 s on 4 vCPUs (AMD EPYC).", "Our DFT code, r²SCAN single point, 3 runs (12 atoms): from 17 s (45 k-points) to 79 s (48 k-points, spin-polarised) on 4 vCPUs (Intel Xeon), summing to 2.2 min.", "Our DFT code, r²SCAN relaxation (12 atoms, 48 k-points, 10 steps): 2.4 min on 4 vCPUs (Intel Xeon).", "Our DFT code, r²SCAN single point with band energies, 5 runs (12 atoms, 48 k-points): from 21 s (bands at 17 k-points) to 45 s (bands at 79 k-points) on 4 vCPUs (Intel Xeon), summing to 2.4 min.", "Our DFT code, r²SCAN+SOC single point with band energies, 2 runs (12 atoms, 45 k-points): 32 s (bands at 13 k-points) and 2.9 min (with a search for the band edges over many further k-points) on 16 vCPUs (Intel Xeon).", "Together these used 84 vCPU-minutes."]}}